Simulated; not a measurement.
{"material": "amorphous Zr₅₀Ti₃₀Bi₂₀ oxide", "nominal_atomic_percent": {"Bi": 6.9, "O": 65.52, "Ti": 10.34, "Zr": 17.24}, "how_its_cells_were_made": "The learned potential PET-MAD-S 1.6 cooled 6 melts of about 98 atoms (starting temperature 3500 to 4300 K) at 78 to 95 K/ps, with its pressure corrected to DFT's, to 45% of their starting temperature, and then to 300 K in a few ps. VASP, in r²SCAN+rVV10 without spin, then relaxed each glass's atoms and volume at 0 K. Springs kept the hot anions from pairing. So fast a quench leaves more disorder than a real glass has, and the composition may really crystallise or unmix.", "cell": "Number 6 of 6. One cell's values scatter about the glass's.", "atoms_in_the_cell": {"Bi": 6, "O": 63, "Ti": 10, "Zr": 17}, "structure": {"method": "A learned potential's quench, last relaxed in r²SCAN+rVV10 by our DFT code.", "cubic_cell_side_angstrom": 10.666, "positions_angstrom": {"Bi": [[6.28, 1.08, 4.96], [10.36, 3.02, 8.06], [1.07, 5.05, 0.7], [0.9, 5.1, 4.65], [8.65, 10.5, 9.29], [10.06, 1.6, 4.94]], "O": [[4.87, 2.4, 9.15], [9.27, 8.27, 2.78], [7.71, 2.47, 5.54], [3.31, 7.3, 6.12], [2.69, 1.31, 9.33], [7.07, 6.35, 6.08], [6.96, 8.21, 3.84], [4.17, 5.91, 8.24], [9.49, 3.73, 0.56], [9.7, 6.61, 9.74], [8.57, 1.89, 8.21], [1.08, 10.45, 4.74], [2.25, 9.17, 9.7], [8.16, 0.0, 4.29], [4.48, 7.77, 10.05], [10.44, 8.18, 5.09], [5.15, 3.01, 4.37], [7.14, 8.71, 9.09], [3.85, 9.61, 4.65], [0.64, 5.39, 7.27], [9.29, 5.65, 4.56], [4.32, 8.34, 2.54], [1.35, 2.92, 4.72], [0.17, 5.12, 2.6], [2.17, 9.78, 2.16], [2.61, 9.93, 7.18], [1.95, 7.46, 3.63], [5.68, 6.04, 1.51], [10.21, 0.12, 2.48], [9.07, 9.28, 0.43], [4.81, 6.29, 4.19], [4.57, 3.9, 0.71], [3.2, 4.28, 3.4], [2.96, 6.23, 0.76], [9.61, 2.76, 3.08], [8.78, 7.64, 7.1], [4.1, 1.62, 1.23], [6.11, 0.49, 2.48], [6.51, 0.43, 10.14], [4.68, 9.95, 8.63], [9.9, 3.59, 6.02], [2.62, 4.22, 9.41], [7.02, 3.37, 10.07], [1.56, 2.85, 0.86], [0.49, 1.22, 7.2], [3.24, 1.27, 3.93], [5.97, 1.1, 7.25], [1.93, 7.0, 8.5], [8.4, 4.55, 8.04], [10.49, 9.19, 8.44], [6.91, 3.41, 2.03], [6.61, 6.08, 9.41], [5.5, 7.75, 7.27], [3.21, 4.51, 6.25], [7.09, 4.88, 3.92], [8.27, 1.18, 1.08], [3.46, 1.62, 6.44], [8.44, 6.09, 1.26], [10.6, 0.91, 10.07], [4.25, 9.91, 0.63], [6.04, 4.16, 6.84], [0.68, 7.77, 1.18], [6.67, 8.78, 1.21]], "Ti": [[6.0, 7.62, 2.42], [3.23, 3.04, 4.75], [2.42, 5.19, 7.86], [4.24, 1.02, 8.04], [7.1, 7.29, 8.01], [3.18, 2.61, 10.6], [5.65, 9.46, 10.22], [2.67, 0.13, 5.46], [3.53, 7.73, 4.33], [9.56, 7.66, 0.94]], "Zr": [[3.57, 8.23, 8.1], [4.01, 10.64, 2.55], [10.21, 1.78, 1.26], [2.76, 8.35, 0.75], [8.26, 4.98, 10.08], [1.22, 10.64, 8.69], [4.62, 5.67, 10.32], [7.98, 4.46, 5.83], [6.73, 2.77, 8.14], [0.52, 9.03, 3.32], [5.01, 5.87, 6.26], [6.18, 2.02, 0.8], [8.06, 10.16, 2.34], [8.68, 4.5, 2.63], [10.56, 7.23, 8.04], [8.59, 7.56, 4.93], [5.23, 4.47, 2.91]]}}, "density": {"method": "The volume that VASP's r²SCAN+rVV10 gave after the learned potential's quench.", "known_error": "It was 4% from the measured density (root mean square) in 45 oxide glasses and dense films.", "g_per_cm3": 5.87}, "thermal_conductivity": {"method": "Calculated by the harmonic theory of Allen and Feldman, in r²SCAN+rVV10 without spin, by our plane-wave PAW DFT code. That relaxed the cell's atoms again at its volume, to 0.003 eV/Å, and found its force constants by perturbation theory, at 500 eV and Γ. They were interpolated to 4×4×4 wavevectors, with the long-ranged forces of the Born charges. A mode's diffusivity sums its couplings to the others by the heat flux, and we gave that sum's delta function a Gaussian's standard deviation of 1.1 meV, which is four spacings of the lower half of the modes. The modes have Bose–Einstein statistics, and the structure is frozen at every temperature. Anharmonicity, the long free paths of sound waves, any electrons' heat and a film's interfaces are left out.", "known_error": "It usually reads low, and it failed its check on films. For about 55 bulk oxide glasses at room temperature, it gave a median 0.8 of the measured value, and 0.65 to 1.1 for eight in ten. About a quarter of those were measured as diffusivities, which we multiplied by our own heat capacities. For 19 oxide and nitride films the median was 0.8 too, but that range was 0.5 to 1.6, and it predicted the changes between one laboratory's films no better than assuming none. In–Zn and In–Ga–Zn oxides read 0.45 to 0.75, and no oxide of Hf or Zr could be checked. Other temperatures are nearly unchecked, and the cold values can be much lower still, as Si₃N₄'s was at 100 K.", "at_300_k_w_per_m_k": 0.948, "along_x_y_and_z_at_300_k_w_per_m_k": [0.985, 0.96, 0.9], "by_temperature_w_per_m_k": {"100 K": 0.434, "150 K": 0.634, "200 K": 0.778, "250 K": 0.878, "300 K": 0.948, "400 K": 1.04, "500 K": 1.08, "600 K": 1.11}}, "dielectric_response": {"method": "Perturbation theory in r²SCAN+rVV10 by our DFT code, on a shifted 2×2×2 mesh, with the ions' part from the harmonic modes at Γ. One soft mode can dominate that part in a cell.", "known_error": "These weren't themselves checked against measurements. In 356 oxide cells both constants were a median 2% above those of a method in VASP, whose static constant erred by about 25% against measured oxides. That one was 1.6 to 1.8 times too high for five of nine films with much La or Zr, and only 0.4 to 0.6 of the four highest measured constants, those of Nb₂O₅, SrTa₂O₆, LaLuO₃ and a bismuth borate.", "electronic_dielectric_constant": 5.23, "static_dielectric_constant": 32.2, "mean_born_charges_e": {"Bi": 4.55, "O": -2.69, "Ti": 4.99, "Zr": 5.42}}, "run_times": ["r²SCAN+rVV10 relaxation, perturbation theory with a field and Allen–Feldman sums in our DFT code (96 atoms): 505 s on 16 vCPUs (AMD EPYC)."]}